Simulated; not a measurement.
{"formula": "CoAs2O6", "space_group": "P-31m", "property": "quasiparticle band gap", "method": {"name": "G₀W₀ from r²SCAN, without phonons or spin–orbit coupling, but for the values that name the coupling", "program": "VASP 6.6.1", "known_error": "In our tests on 16 magnetic insulators of 3d metals, G₀W₀ from r²SCAN missed the measured gap, mostly an optical one, by 0.35 eV on average and by 1.1 at worst, and was usually too narrow."}, "notes": ["The d orbitals of Co are filled as in the ground state, but neither r²SCAN nor G₀W₀ has a U.", "Whether the gap is direct is judged in the zone of the magnetic cell, which is twice as large as the crystal's primitive cell and folds its bands.", "Excitations within a partly filled d shell can absorb light far below this gap.", "VASP gives the quasiparticle levels, in the ground state's magnetic order, and our own scripts extrapolate them in k-points and basis and interpolate them between k-points.", "The remaining notes are on the crystal's structure and ground state.", "r²SCAN+U can choose the wrong magnetic order, or give one to a crystal that really has none."], "caution": "Some of these results are doubtful; see the notes after them.", "values": {"band_gap_eV": 3.92, "gap_type": "direct, or nearly so", "least_direct_gap_eV": 3.92, "numerical_error_eV": 0.09, "band_gap_with_spin_orbit_eV": 3.9, "band_gap_in_r²SCAN_eV": 1.85, "quasiparticle_weight_at_valence_top": 0.69, "quasiparticle_weight_at_conduction_bottom": 0.77}, "structure": {"cell": {"a": 4.789, "c": 4.503}, "sites": [["Co", "1a", 0, 0, 0], ["As", "2d", "1/3", "2/3", 0.5], ["O", "6k", 0.3638, 0, 0.276]], "relaxed_in": "r²SCAN+U (U = 2.3 eV on Co)", "starting_structure": "a calculated one from the Materials Project"}, "ground_state": {"method": "r²SCAN+U", "program": "our DFT code", "energy_above_hull_meV_per_atom": 0, "band_gap_eV": 3.16, "magnetic_order": "antiferromagnetic"}, "notes_on_the_results": {"notes": ["Other k-points, in another valley or along a flat band, lie so near an edge in energy that whether the gap is direct is too close to tell.", "In r²SCAN+U the valence-band top lies elsewhere.", "By their charge within the atoms' spheres, the states at the top are 84% Co d, and those at the bottom 25% Co d, 23% As s and 17% O s. At the k-points that were calculated, the lowest empty level with 35% or more of its charge in d orbitals lies 0.13 eV above the bottom. It has 62% in them, with most on Co. In r²SCAN a d level is the lowest. In these runs r²SCAN's own gap is 1.85 eV, and these two states lie 2.19 eV apart in it. The electrons' permittivity ε∞, in the RPA on r²SCAN's orbitals, is 4.0 on the finest mesh, and 4.2 on the one before. The quasiparticles' weights Z are 0.69 at the top and 0.77 at the bottom.", "Convergence: meshes of 8 and 12 k-points, with the screening and the empty bands cut off at 100 eV, put the two edge states 4.06 eV apart. Extrapolating the mesh changes that by +0.01 eV, and extrapolating the basis by −0.16 eV. These steps are numerical, and only their sum is G₀W₀'s gap. The basis's effect was found on a coarse mesh, with cutoffs of up to 330 eV, and carried to these states by a fit on their orbitals. The gap's numerical error is about ±0.09 eV, mostly from the basis.", "With spin–orbit coupling and the spins along c, the gap is 3.90 eV and the lowest empty d level lies 0.13 eV above the bottom. The shifts are those of like states in self-consistent r²SCAN+U, at the edges' k-points and others near them in energy. That run has a U of 4 eV, starts from the collinear filling of the d orbitals, and tries no other."]}, "run_times": {"this_property": ["Our DFT code, r²SCAN+U single point with band energies (18 atoms, 256 k-points, bands at 2 k-points, spin-polarised): 9 s on 16 vCPUs (AMD EPYC)."]}}